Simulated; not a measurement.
{"formula": "C17H12N2O", "space_group": "P-1", "property": "refractive index and optical absorption", "method": {"name": "r²SCAN+rVV10 by independent particles, moved to HSE06's gap, without excitons, local fields, phonons or spin–orbit coupling", "program": "dft", "known_error": "In our tests on three crystals of molecules or rare-gas atoms the refractive index was 6 to 9% too high, partly because their relaxed cells are denser than the measured ones."}, "notes": ["Local fields, which are strong in a molecule or a molecular ion, would lower the index most along its bonds, and can halve the birefringence, though they hardly changed a carbonate's.", "The onsets rest on HSE06's gap, which is too narrow in such crystals, and leave out excitons, which lower a real edge and so take back much of that error, or reverse it. In our two tests, that gap lay 0.3 and 0.4 eV above the measured edge of absorption.", "Coordinates of k are in the reciprocal axes of the conventional cell.", "The remaining notes are on the crystal's structure and ground state.", "In a crystal of molecules, the gap in r²SCAN+rVV10 was typically 35 to 45% narrower than by G₀W₀ in our tests."], "values": {"refractive_index_at_long_wavelengths": 1.9, "electronic_permittivity": 3.68, "refractive_index_at_589_nm": 2.04, "refractive_index_at_589_nm_by_polarisation": {"nearly perpendicular to the bc plane": 1.72, "at 47° from b": 1.84, "at 36° from c": 2.56}, "birefringence_at_long_wavelengths": 0.582, "birefringence_at_589_nm": 0.839, "abbe_number": 6.6, "onset_of_direct_absorption_at_1_per_μm_eV": 2.9, "onset_above_band_gap_eV": 0.12, "onset_of_direct_absorption_at_10_per_μm_eV": 3.15, "direct_absorption_at_589_nm_per_μm": 0, "efficiency_of_an_ideal_solar_cell_0.5_μm_thick_by_direct_absorption_percent": 5.6}, "structure": {"cell": {"a": 6.569, "b": 9.601, "c": 10.144, "alpha": 101.88, "beta": 92.54, "gamma": 94.45}, "sites": [["C", "2i", -0.0177, 0.0827, 0.1799], ["C", "2i", 0.0173, 0.1876, 0.1057], ["C", "2i", 0.1442, 0.0109, 0.2171], ["C", "2i", 0.2139, 0.2217, 0.0685], ["C", "2i", 0.2308, 0.2385, 0.6143], ["C", "2i", 0.2321, 0.3029, 0.5053], ["C", "2i", 0.2427, 0.3232, 0.7451], ["C", "2i", 0.2462, 0.3291, 0.9821], ["C", "2i", 0.2461, 0.453, 0.5213], ["C", "2i", 0.2479, 0.5048, 0.3993], ["C", "2i", 0.2572, 0.4732, 0.7644], ["C", "2i", 0.259, 0.5366, 0.6537], ["C", "2i", 0.2637, 0.6406, 0.3751], ["C", "2i", 0.2643, 0.6553, 0.2387], ["C", "2i", 0.2823, 0.7696, 0.4737], ["C", "2i", 0.3408, 0.0435, 0.18], ["C", "2i", 0.3757, 0.1492, 0.106], ["H", "2i", 0.1081, 0.7585, 0.9279], ["H", "2i", 0.1703, 0.9444, 0.7917], ["H", "2i", 0.1249, 0.4016, 0.9921], ["H", "2i", 0.1163, 0.929, 0.2749], ["H", "2i", 0.2236, 0.1233, 0.6013], ["H", "2i", 0.2233, 0.237, 0.4043], ["H", "2i", 0.2353, 0.421, 0.3083], ["H", "2i", 0.267, 0.5394, 0.8652], ["H", "2i", 0.2701, 0.6522, 0.6705], ["H", "2i", 0.395, 0.391, 1.0053], ["H", "2i", 0.4661, -0.0134, 0.2087], ["H", "2i", 0.4722, 0.8262, 0.9256], ["O", "2i", 0.2392, 0.2505, 0.844], ["N", "2i", 0.2653, 0.664, 0.1264], ["N", "2i", 0.2976, 0.8773, 0.5513]], "relaxed_in": "r²SCAN+rVV10", "starting_structure": "a measured one from the Crystallography Open Database"}, "ground_state": {"method": "r²SCAN+rVV10", "program": "dft", "energy_above_hull_meV_per_atom": 268, "magnetic_order": "none"}, "notes_on_the_results": {"notes": ["Every transition is moved up by 0.65 eV, which makes the least direct gap 2.80 eV, as in HSE06. That is also its band gap, to within 0.02 eV.", "The transition across r²SCAN+rVV10's least direct gap, at the zone-boundary point k = (0, 0.5, 0), is forbidden or nearly so: its Kane energy 2|p|²/m is under 0.01 eV. The first transition at that point whose mean Kane energy is 1 eV or more lies 0.39 eV higher.", "Some polarisation reaches 1 per μm at 2.84 eV, and each has done so by 4.18 eV. But they don't all reach it at once until 4.85 eV.", "Up to 10 eV, the mean ε₂, smoothed by 0.1 eV, has 6 peaks, of which the lowest in energy and the most prominent are 8.5 at 3.3 eV, 1.4 at 4.9 eV, 5.7 at 6.1 eV and 1.7 at 7.9 eV.", "The mean indices, the absorption, its onsets and the efficiency are from n and k averaged over the three principal polarisations, whose permittivities are the eigenvalues of the complex tensor. The electronic permittivity is the mean of those eigenvalues in the static limit, and so needn't be the mean index squared.", "Sunlight (AM1.5G) offers 3.3 mA/cm² above the band gap of 2.78 eV, of which a film 500 nm thick on a mirror, with no reflection at its front, absorbs 2.4. With only the radiative loss of a perfect absorber with that gap, a film's efficiency would be 5.6%.", "The remaining notes are on the crystal's structure and ground state.", "Its volume ends 8% smaller than in the measured structure from which it began. The calculation leaves out thermal and zero-point expansion."]}, "run_times": {"this_property": ["HSE06 single point with band energies (64 atoms, 18 k-points, bands at 7 k-points): 39 s on 32 vCPUs (Intel Xeon).", "r²SCAN+rVV10 single point with independent-particle optics (64 atoms, 30 k-points, 249 bands, k·p interpolation between the k-points): 66 s on 16 vCPUs (Intel Xeon).", "r²SCAN+rVV10 single point with independent-particle optics (64 atoms, 30 k-points, 1 k-point for the optics, 83 empty bands): 45 s on 16 vCPUs (Intel Xeon).", "Together these used 50 vCPU-minutes."]}}